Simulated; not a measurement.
{"subject": "Diffusion of one Ga adatom on monolayer 1T-HfS₂", "series": ["Adatoms on monolayer 1T-HfS₂, in which the adatom changes", "Ga adatoms on free-standing monolayers, in which the monolayer changes"], "substrate": "The cell has Hf₁₆S₃₂ and one adatom, in 14.53 × 14.53 Å at 60°, and is 18.4 Å high. The sheet is free-standing, with no atom held, and its unstrained r²SCAN+rVV10 lattice constant is 3.634 Å. The clean slab was relaxed in each semilocal method, also from one random shake, which found nothing lower by over 0.02 eV.", "method": {"r²SCAN+rVV10": "Plane-wave PAW in our DFT code, with a cutoff of 450 eV (the middle of a smooth one), 2 × 2 k-points centred on Γ, Gaussian smearing of 0.01 eV extrapolated to zero, and a dipole correction. Spin is collinear, with a free moment. Each site and saddle is converged to 0.03 eV/Å on DFT's own forces, and each saddle's DFT curvature along its path is negative or nearly zero, unless a doubt says otherwise. Forces had an SCF tolerance of 1e-6 eV an atom, which is looser than the default. Each energy had the default, and the program's search for lower electronic states.", "rev-vdW-DF2": "Converged in the same way at its own lattice constant (-0.1%), with a cutoff of 420 eV. Its points began at r²SCAN+rVV10's, and it had no search of its own for other sites or paths.", "PBEsol": "Converged in the same way at its own lattice constant (-1.0%), with a cutoff of 420 eV. Its points began at r²SCAN+rVV10's, and it had no search of its own for other sites or paths.", "HSE06+D3(BJ)": "Single points on r²SCAN+rVV10's structures, at 420 eV, with the search for lower electronic states. D3 has its published weights, under which its coefficients can jump along a path, so the barriers are HSE06's without it. Only each route's highest saddle was repeated.", "search": "The learned potential PET-MAD-S v1.6.0, corrected to this case's 15 r²SCAN+rVV10 points, proposed the structures. From 8 unlike places it found 2 sites and traced 1 path between sites. Exchange with the surface's atoms isn't covered. Every energy here is DFT's, but which sites a saddle joins, and the stability of each point in other directions, rest on that corrected potential.", "left_out": "The energies have no zero-point or thermal part, and no spin–orbit coupling. The cell is neutral, and the surface has no defects but those named."}, "known_errors": ["Against 87 measured barriers on flat faces, mostly of metals, r²SCAN+rVV10's median error is 26% (0.08 eV), more often too high than too low, which misses our mark of 20%. Between cases that share an adatom or a substrate and differ by over 0.1 eV, it has the right order in 169 of 186 pairs, with a mean error of 47% of the mean difference. The measurements have errors too, and those of different laboratories sometimes differ severalfold. Only 9 of them aren't on metals (Ge(001), Si(001), TiO2(110), graphene), and there the median error is 31% (0.09 eV), or 26% in PBEsol.", "Against 26 measured adsorption energies of metal atoms, nearly all on metals, r²SCAN+rVV10's median error is 26% (0.53 eV; always guessing the measured median gives 15%), and it binds too strongly in 21. That misses our mark of 10%.", "A harder search from other starts, begun on another potential, was made for 10 random cases of this sort. It changed 1 of 8 barriers by over 0.03 eV (+0.03 eV), and 1 more had a value in only one of the searches. Rearranged structures are only met by chance, and it met one over 0.1 eV below the usual search's lowest in none of those cases. In one its lowest site was 0.4 eV (15%) higher.", "In 5 random cases on sheets, a wider cell changed barriers by a mean of 0.01 eV (2% of their mean size) and at most 0.02 eV, and adsorption energies by a mean of 0.03 eV (1% of their mean size) and at most 0.08 eV. In 1 case the larger cell gave no barrier."], "meanings": "An adsorption energy is from the clean slab and the free atom, and is negative where the atom binds. A barrier for hopping is the highest saddle on the lowest route that was found from the adatom's lowest site to a copy of it, less that site's energy. A structure counts as rearranged, and not as a site, if an atom of the slab has left its place, or if the adatom lies over 2 Å below where it would touch the slab from above (by covalent radii).", "doubts": ["Some of these results are doubtful; see the notes after them."], "energies_eV": {"barrier for hopping, in the easiest direction": {"r²SCAN+rVV10": 0.125, "rev-vdW-DF2": 0.114, "PBEsol": 0.17, "HSE06": 0.114}, "adsorption energy": {"r²SCAN+rVV10": -2.243, "rev-vdW-DF2": -2.362, "PBEsol": -2.626, "HSE06+D3(BJ)": -2.25}}, "agreement_between_methods": ["The barrier for hopping spans 0.056 eV among these 4 methods, or 43% of their mean size.", "The adsorption energy spans 0.383 eV among these 4 methods, or 16% of their mean size.", "They agree on the sign of each energy that more than one of them gives."], "second_code": "r²SCAN+rVV10 single points in VASP, on our DFT code's structures in that functional, at 600 eV and with its own PAW datasets, put the barrier for hopping in the easiest direction at 0.124 eV. That is -0.001 eV (-1%) from our DFT code's, and VASP's largest force on a free atom is 0.06 eV/Å.", "rates_per_second": {"about": "At 25, 100, 250 and 400 °C, for crossing one copy of that saddle from the site that its barrier counts from, by transition-state theory with no tunnelling or recrossing. Every method takes r²SCAN+rVV10's prefactors, which treat the adatom alone, on a held slab, as a quantum harmonic oscillator. The prefactors haven't been checked against measurements, and an error of 0.1 eV in a barrier changes a rate 49-fold at 25 °C and 5.6-fold at 400 °C.", "hopping, in the easiest direction": {"prefactor": "1.6e12, 1.6e12, 1.6e12, 1.6e12 (from vibrations of 2.1, 2.1 and 3.4 THz at the site, and 2.5 and 3.7 THz across the saddle)", "note": "The barrier is under 3 kT from 250 °C in r²SCAN+rVV10, rev-vdW-DF2 and HSE06, and from 400 °C in PBEsol. The motion is then no longer by separate hops, and the rate is only a scale.", "r²SCAN+rVV10": "1.3e10, 3.3e10, 1.0e11, 1.9e11", "rev-vdW-DF2": "1.9e10, 4.7e10, 1.3e11, 2.3e11", "PBEsol": "2.2e9, 8.3e9, 3.8e10, 8.7e10", "HSE06": "1.9e10, 4.7e10, 1.3e11, 2.3e11", "fastest_over_slowest": "8.8, 5.7, 3.5, 2.6"}}, "routes_in_r²SCAN+rVV10": {"barrier for hopping, in the easiest direction": "Routes of this height span the whole plane. On the corrected potential one of them has 2 moves, of 2.1 and 2.1 Å, and advances by (1.8, -3.2) Å."}, "sites_and_saddles_in_r²SCAN+rVV10": {"lowest site": {"place": "the site above a chalcogen of the lower plane", "nearest_neighbours_A": "3 S at 2.69, 3 Hf at 3.88", "height_over_the_clean_slab's_outermost_atom_A": 1.73, "most_displaced_atom_of_the_slab": "Hf, by 0.09 Å", "adatom's_Bader_charge_e": 0.7, "adatom's_Hirshfeld_moment_muB": 0.0, "atoms_around_the_adatom_A": "Ga 0.00 0.00 0.00; S 1.79 -1.03 -1.73; S 0.00 2.06 -1.73; S -1.79 -1.03 -1.73; Hf 1.84 1.06 -3.25; Hf 0.00 -2.13 -3.25; Hf -1.84 1.06 -3.25"}, "saddle of the hop": {"energy_over_the_lowest_site_eV": 0.125, "place": "1.0 Å from the site above Hf", "nearest_neighbours_A": "2 S at 2.61, 1 S at 3.60, 1 Hf at 3.64", "height_over_the_clean_slab's_outermost_atom_A": 1.86, "most_displaced_atom_of_the_slab": "Hf, by 0.18 Å", "adatom's_Bader_charge_e": 0.69, "adatom's_Hirshfeld_moment_muB": 0.0, "adatom's_rough_share_of_the_motion_along_the_path": 0.97, "atoms_around_the_adatom_A": "Ga 0.00 0.00 0.00; S 0.88 -1.55 -1.90; S -0.90 1.54 -1.90; S 2.65 1.53 -1.89; Hf 0.91 0.53 -3.48; S -2.71 -1.57 -1.86"}, "other site 1": {"energy_over_the_lowest_site_eV": 0.025, "place": "the site above Hf", "nearest_neighbours_A": "3 S at 2.72, 1 Hf at 3.45", "height_over_the_clean_slab's_outermost_atom_A": 1.77, "most_displaced_atom_of_the_slab": "Hf, by 0.25 Å", "adatom's_Bader_charge_e": 0.67, "adatom's_Hirshfeld_moment_muB": 0.0, "cell's_moment_muB": 0.5, "atoms_around_the_adatom_A": "Ga 0.00 0.00 0.00; S 0.00 -2.03 -1.81; S -1.76 1.02 -1.81; S 1.76 1.02 -1.81; Hf 0.00 0.00 -3.45; S -3.61 -2.09 -1.76; S 3.61 -2.09 -1.76; S 0.00 4.17 -1.76"}}, "clean_surface": {"band_edges_on_a_Γ_centred_3x3_mesh_from_the_vacuum_eV": {"r²SCAN+rVV10": [-6.71, -5.08], "HSE06+D3(BJ)": [-7.02, -4.89]}, "the_same_at_the_k_points_of_the_adatom's_runs,_which_can_miss_the_edges": {"r²SCAN+rVV10": [-6.71, -5.08], "HSE06+D3(BJ)": [-7.02, -4.89]}}, "free_atom": {"moment_muB": {"r²SCAN+rVV10": 1.0, "rev-vdW-DF2": 1.0, "PBEsol": 1.0, "HSE06+D3(BJ)": 1.0}}, "notes_on_the_results": {"doubts": ["In r²SCAN+rVV10 the lowest site, saddle of the hop and other site 1 have partly filled or nearly touching levels, so the energy and moment there may depend on the cell and the k-mesh, and no polaron was sought.", "For the lowest site, the program warned in HSE06+D3(BJ) that D3's coefficients switch near this geometry, which affects the adsorption energy.", "For the lowest site and saddle of the hop, the program warned in HSE06+D3(BJ) of excitonic instability.", "For the lowest site and saddle of the hop, the program warned in HSE06+D3(BJ) that the state's uneven filling of the k-points may be an artefact of exact exchange.", "In HSE06+D3(BJ) the lowest site and saddle of the hop have partly filled or nearly touching levels, so the energy and moment there may depend on the cell and the k-mesh, and no polaron was sought."]}, "run_times": ["r²SCAN+rVV10 scan of a sheet's lattice constant in our DFT code (3 atoms): 15 s on 8 vCPUs (AMD EPYC).", "r²SCAN+rVV10 relaxation of a clean slab in our DFT code (48 atoms): 100 s on 16 vCPUs (AMD EPYC).", "search for sites and paths on the learned potential PET-MAD-S v1.6.0 (49 atoms): 39 s on 8 vCPUs (Intel Xeon).", "r²SCAN+rVV10 single points that steer the search in our DFT code, 4 runs (49 atoms): 14 to 27 s each on one H100.", "search for sites and paths on the learned potential PET-MAD-S v1.6.0, corrected to the DFT points so far, 2 runs (49 atoms): 107 to 122 s each on 8 vCPUs (Intel Xeon).", "r²SCAN+rVV10 points that settle a minimum, and its search for lower states, in our DFT code, 2 runs (49 atoms): 28 to 32 s each on one H100.", "r²SCAN+rVV10 points that settle a saddle, and its search for lower states, in our DFT code (49 atoms): 42 s on one H100.", "r²SCAN+rVV10 single point of a clean slab, with the search for lower states, in our DFT code (48 atoms): 96 s on 16 vCPUs (AMD EPYC).", "r²SCAN+rVV10 states of a free atom in our DFT code (1 atoms): 423 s on 8 vCPUs (Intel Xeon).", "r²SCAN+rVV10 single point of a clean slab, for its band edges, in our DFT code (48 atoms): 9 s on one H200.", "r²SCAN+rVV10 single points for the adatom's vibrations in our DFT code, 2 runs (49 atoms): 17 to 18 s each on one H100.", "rev-vdW-DF2 scan of a sheet's lattice constant in our DFT code (3 atoms): 22 s on 8 vCPUs (AMD EPYC).", "rev-vdW-DF2 relaxation of a clean slab in our DFT code, 2 runs (48 atoms): 21 to 74 s each on 16 vCPUs (AMD EPYC).", "rev-vdW-DF2 single point of a clean slab, with the search for lower states, in our DFT code (48 atoms): 48 s on 16 vCPUs (AMD EPYC).", "rev-vdW-DF2 states of a free atom in our DFT code (1 atoms): 117 s on 8 vCPUs (AMD EPYC).", "rev-vdW-DF2 points that settle a minimum, and its search for lower states, in our DFT code, 2 runs (49 atoms): 32 to 36 s each on one H100.", "rev-vdW-DF2 points that settle a saddle, and its search for lower states, in our DFT code (49 atoms): 32 s on one H100.", "PBEsol scan of a sheet's lattice constant in our DFT code (3 atoms): 12 s on 8 vCPUs (AMD EPYC).", "PBEsol relaxation of a clean slab in our DFT code, 2 runs (48 atoms): 11 to 49 s each on 16 vCPUs (AMD EPYC).", "PBEsol single point of a clean slab, with the search for lower states, in our DFT code (48 atoms): 43 s on 16 vCPUs (AMD EPYC).", "PBEsol states of a free atom in our DFT code (1 atoms): 41 s on 8 vCPUs (AMD EPYC).", "PBEsol points that settle a minimum, and its search for lower states, in our DFT code, 2 runs (49 atoms): 33 to 41 s each on one H100.", "PBEsol points that settle a saddle, and its search for lower states, in our DFT code (49 atoms): 30 s on one H100.", "HSE06+D3(BJ) single point of a clean slab, with the search for lower states, in our DFT code (48 atoms): 32 s on one H200.", "HSE06+D3(BJ) states of a free atom in our DFT code (1 atoms): 130 s on 8 vCPUs (Intel Xeon).", "HSE06+D3(BJ) single point of a clean slab, for its band edges, in our DFT code (48 atoms): 13 s on one H200.", "HSE06+D3(BJ) single points, with the search for lower states, in our DFT code (49 atoms): 104 s on one H100."]}